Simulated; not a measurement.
{"formula": "Na4Bi3InS8", "space_group": "R-3m", "property": "Bader charges", "method": {"name": "r²SCAN, with Bader's analysis of the density", "program": "our DFT code", "known_error": "In our tests on over 100 crystals, our DFT code's and VASP's mean charges of an element differed by 0.01 e in the median, and by about 0.3 e at most, in perchlorates, where our DFT code's match a calculation with all the electrons."}, "notes": ["A Bader charge is not an oxidation state: in a salt it's usually smaller, and in an alloy it also counts how the atoms share the space.", "Our own script averages the atoms' charges, and gives any maximum of the density on a bond between two like atoms of a non-metal or metalloid to those atoms.", "The values leave out spin–orbit coupling."], "caution": "The crystal's structure or ground state is in some doubt; see the notes after the results.", "values": {"mean_charges_e": {"Na": 0.86, "Bi": 1.38, "In": 1.45, "S": -1.13}, "mean_basin_volumes_Å3": {"Na": 9.5, "Bi": 21.5, "In": 15.7, "S": 31.7}}, "structure": {"cell": {"a": 7.99, "c": 20.163}, "sites": [["Na", "3a", 0, 0, 0], ["Na", "9e", 0.5, 0, 0], ["Bi", "9d", 0.5, 0, 0.5], ["In", "3b", 0, 0, 0.5], ["S", "6c", 0, 0, 0.2473], ["S", "18h", 0.1589, 0.8411, 0.577]], "relaxed_in": "r²SCAN", "starting_structure": "a calculated one from the Alexandria database"}, "ground_state": {"method": "r²SCAN", "program": "our DFT code", "energy_above_hull_meV_per_atom": 12, "magnetic_order": "none"}, "notes_on_the_results": {"notes": ["The remaining notes are on the crystal's structure and ground state.", "Spin–orbit coupling narrows the gap in r²SCAN little, if at all. In our tests on such compounds of Pb, Bi or Po, that gap was typically 20 to 30% narrower than HSE06's, which may itself be too wide."]}, "run_times": {"this_property": ["Our DFT code, r²SCAN single point with Bader charges (16 atoms, 5×5×5 k-mesh): 29 s on 4 vCPUs (Intel Xeon)."]}}